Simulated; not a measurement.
{"formula": "Zr2Rh4Pd2B", "space_group": "I4/mmm", "property": "electric field gradients and quadrupole couplings", "method": {"name": "r²SCAN", "program": "our DFT code", "known_error": "In our tests on 74 crystals, 83 quadrupole couplings of various elements lay typically 10% from the measured ones, and within 25% four times in five, though small ones can be far off."}, "notes": ["The gradients are for atoms at rest. Vzz is the tensor's principal value of largest size. A coupling is the size of eQVzz/h, for the isotope's tabulated quadrupole moment Q (Stone, IAEA, INDC(NDS)-0833, 2021).", "The gradient at Pd is what is left of large parts that cancel. In our repeats of gradients over 0.3 × 10²¹ V/m² that passed our other checks, our DFT code's and VASP's sizes differed by over a quarter at 3 of 36 sites of Pd and 12 of 55 of Pt."], "caution": "Some of these results are doubtful; see the notes after them.", "values": {"sites": {"Zr": {"Vzz_1e21_V_per_m2": -1.03, "asymmetry": 0.0, "isotope": "91Zr", "quadrupole_coupling_size_MHz": 4.4, "highest_NQR_line_MHz": 1.32}, "Rh": {"Vzz_1e21_V_per_m2": -4.21, "asymmetry": 0.28}, "Pd": {"Vzz_1e21_V_per_m2": -3.83, "asymmetry": 0.0, "isotope": "105Pd", "quadrupole_coupling_size_MHz": 61.2, "highest_NQR_line_MHz": 18.4}, "B": {"Vzz_1e21_V_per_m2": 0.56, "asymmetry": 0.0, "Vzz_axis": "along c (towards a neighbouring Pd)", "isotope": "11B", "quadrupole_coupling_size_MHz": 0.547, "highest_NQR_line_MHz": 0.274}}}, "structure": {"cell": {"a": 5.736, "c": 7.971}, "sites": [["Zr", "4d", 0, 0.5, 0.25], ["Rh", "8h", 0.2538, 0.2538, 0], ["Pd", "4e", 0, 0, 0.2612], ["B", "2a", 0, 0, 0]], "relaxed_in": "r²SCAN", "starting_structure": "a calculated one from the Alexandria database"}, "ground_state": {"method": "r²SCAN", "program": "our DFT code", "energy_above_hull_meV_per_atom": 6, "magnetic_order": "none"}, "notes_on_the_results": {"notes": ["By Löwdin's projections, B's p orbital along the axis of Vzz holds 0.84 electrons, and the two across it 0.86 each on average. These counts move charge from anions to cations, so they compare only between sites with like neighbours, and to about 0.03 electron. In our tests an imbalance of under 0.2 electron followed the gradient poorly.", "At Zr, Rh and Pd, a coarser mesh of k-points may change the gradient by up to a quarter, or by 0.04 × 10²¹ V/m² where it is small."]}, "run_times": {"this_property": ["Our DFT code, r²SCAN single point with electric field gradients (9 atoms, 15×15×15 k-mesh): 15 s on 16 vCPUs (AMD EPYC).", "Our DFT code, r²SCAN single point with electric field gradients (9 atoms, 11×11×11 k-mesh): 26 s on 4 vCPUs (AMD EPYC).", "Our DFT code, r²SCAN single point (9 atoms, 9×9×9 k-mesh): 22 s on 4 vCPUs (AMD EPYC).", "Together these used 7.2 vCPU-minutes."]}}